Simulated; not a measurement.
{"material": "amorphous Bi₇₀Nb₁₄Ta₉Ti₇ oxide", "nominal_atomic_percent": {"Bi": 25.32, "Nb": 5.06, "O": 63.83, "Ta": 3.25, "Ti": 2.53}, "how_its_cells_were_made": "The learned potential PET-MAD-S 1.6 cooled 6 melts of about 101 atoms (starting temperature 3700 to 4000 K) at 82 to 88 K/ps, with its pressure corrected to DFT's, to 45% of their starting temperature, and then to 300 K in a few ps. VASP, in r²SCAN+rVV10 without spin, then relaxed each glass's atoms and volume at 0 K. Springs kept the hot anions from pairing. So fast a quench leaves more disorder than a real glass has, and the composition may really crystallise or unmix.", "cell": "Number 6 of 6. One cell's values scatter about the glass's.", "atoms_in_the_cell": {"Bi": 25, "Nb": 5, "O": 64, "Ta": 4, "Ti": 2}, "structure": {"method": "A learned potential's quench, last relaxed in r²SCAN+rVV10 by our DFT code.", "cubic_cell_side_angstrom": 11.611, "positions_angstrom": {"Bi": [[0.64, 1.66, 10.63], [10.27, 0.48, 2.32], [1.19, 8.31, 10.46], [8.32, 8.03, 2.13], [9.77, 8.92, 7.93], [9.32, 6.22, 10.61], [4.53, 5.52, 4.42], [3.45, 3.51, 0.79], [8.4, 10.21, 11.32], [7.61, 3.9, 2.68], [6.6, 8.13, 5.66], [6.17, 10.81, 7.72], [5.72, 2.88, 9.55], [1.1, 5.17, 6.46], [2.64, 2.18, 7.46], [4.3, 7.4, 8.64], [2.36, 2.75, 4.13], [8.82, 2.36, 10.94], [7.58, 11.25, 4.37], [9.9, 6.63, 5.04], [4.95, 8.94, 2.17], [11.21, 0.14, 5.98], [11.45, 3.97, 1.58], [1.9, 7.1, 2.96], [3.88, 11.11, 4.94]], "Nb": [[5.66, 6.06, 0.95], [2.22, 11.14, 1.71], [5.78, 0.76, 1.37], [5.96, 2.6, 5.77], [8.8, 1.82, 7.62]], "O": [[8.11, 6.33, 6.07], [0.92, 2.19, 1.08], [5.23, 1.21, 4.81], [9.34, 4.94, 3.68], [1.2, 0.43, 8.0], [2.3, 5.24, 4.07], [1.96, 5.13, 0.62], [7.35, 1.55, 9.0], [10.71, 4.85, 5.79], [6.47, 3.99, 4.59], [0.95, 9.2, 8.53], [9.99, 2.25, 6.12], [3.99, 3.52, 5.33], [2.55, 1.09, 5.52], [3.36, 0.61, 9.21], [2.66, 3.45, 10.36], [8.58, 2.38, 3.76], [2.43, 6.68, 9.95], [9.38, 10.23, 1.58], [3.29, 0.72, 2.64], [2.0, 11.44, 11.44], [4.68, 1.33, 11.41], [7.02, 9.12, 0.89], [7.8, 9.02, 3.95], [9.8, 2.66, 8.95], [5.98, 10.26, 5.49], [7.4, 6.18, 0.32], [6.42, 6.95, 2.63], [1.27, 3.16, 5.96], [2.7, 7.48, 7.17], [3.75, 7.57, 3.68], [4.37, 10.7, 0.84], [6.03, 11.13, 2.78], [1.99, 10.07, 6.3], [11.57, 6.53, 10.29], [10.3, 0.87, 11.2], [4.59, 7.52, 0.52], [5.9, 2.38, 2.13], [4.06, 11.17, 7.12], [9.45, 3.33, 1.2], [3.22, 9.61, 9.61], [0.57, 11.23, 2.52], [11.03, 9.63, 6.34], [11.48, 3.91, 10.91], [5.54, 8.76, 7.64], [9.96, 11.34, 4.29], [7.16, 4.5, 9.42], [5.08, 2.68, 7.49], [5.75, 10.66, 9.98], [11.36, 2.77, 3.59], [11.08, 7.29, 7.07], [5.05, 4.6, 11.45], [7.45, 0.67, 0.53], [2.57, 9.35, 2.1], [5.71, 5.95, 7.43], [1.24, 4.43, 8.45], [9.59, 0.09, 7.54], [7.72, 3.63, 6.95], [7.29, 1.22, 6.29], [4.65, 5.02, 2.36], [8.61, 6.64, 8.65], [0.97, 7.74, 4.79], [8.09, 9.2, 6.73], [9.43, 8.25, 11.06]], "Ta": [[7.44, 5.35, 7.72], [1.39, 4.99, 10.28], [4.07, 11.14, 10.57], [1.1, 8.4, 6.55]], "Ti": [[9.99, 3.31, 4.6], [2.4, 10.71, 8.11]]}}, "density": {"method": "The volume that VASP's r²SCAN+rVV10 gave after the learned potential's quench.", "known_error": "It was 4% from the measured density (root mean square) in 45 oxide glasses and dense films.", "g_per_cm3": 7.99}, "thermal_conductivity": {"method": "Calculated by the harmonic theory of Allen and Feldman, in r²SCAN+rVV10 without spin, by our plane-wave PAW DFT code. That relaxed the cell's atoms again at its volume, to 0.003 eV/Å, and found its force constants by perturbation theory, at 500 eV and Γ. They were interpolated to 4×4×4 wavevectors, with the long-ranged forces of the Born charges. A mode's diffusivity sums its couplings to the others by the heat flux, and we gave that sum's delta function a Gaussian's standard deviation of 0.87 meV, which is four spacings of the lower half of the modes. The modes have Bose–Einstein statistics, and the structure is frozen at every temperature. Anharmonicity, the long free paths of sound waves, any electrons' heat and a film's interfaces are left out.", "known_error": "It usually reads low, and it failed its check on films. For about 55 bulk oxide glasses at room temperature, it gave a median 0.8 of the measured value, and 0.65 to 1.1 for eight in ten. About a quarter of those were measured as diffusivities, which we multiplied by our own heat capacities. For 19 oxide and nitride films the median was 0.8 too, but that range was 0.5 to 1.6, and it predicted the changes between one laboratory's films no better than assuming none. In–Zn and In–Ga–Zn oxides read 0.45 to 0.75, and no oxide of Hf or Zr could be checked. Other temperatures are nearly unchecked, and the cold values can be much lower still, as Si₃N₄'s was at 100 K.", "cautions": ["Some of these results are doubtful; see the notes after them."], "at_300_k_w_per_m_k": 0.579, "along_x_y_and_z_at_300_k_w_per_m_k": [0.616, 0.578, 0.543], "by_temperature_w_per_m_k": {"100 K": 0.315, "150 K": 0.414, "200 K": 0.488, "250 K": 0.541, "300 K": 0.579, "400 K": 0.626, "500 K": 0.651, "600 K": 0.667}, "notes_on_the_results": {"cautions": ["In this cell, some interpolated modes away from Γ are imaginary, and are left out.", "In this cell, halving or doubling the Gaussian changes the value at 100 K by 17%."]}}, "dielectric_response": {"method": "Perturbation theory in r²SCAN+rVV10 by our DFT code, on a shifted 2×2×2 mesh, with the ions' part from the harmonic modes at Γ. One soft mode can dominate that part in a cell.", "known_error": "These weren't themselves checked against measurements. In 356 oxide cells both constants were a median 2% above those of a method in VASP, whose static constant erred by about 25% against measured oxides. That one was 1.6 to 1.8 times too high for five of nine films with much La or Zr, and only 0.4 to 0.6 of the four highest measured constants, those of Nb₂O₅, SrTa₂O₆, LaLuO₃ and a bismuth borate.", "electronic_dielectric_constant": 5.25, "static_dielectric_constant": 32.7, "mean_born_charges_e": {"Bi": 4.25, "Nb": 5.83, "O": -2.65, "Ta": 6.23, "Ti": 4.5}}, "run_times": ["r²SCAN+rVV10 relaxation, perturbation theory with a field and Allen–Feldman sums in our DFT code (100 atoms): 882 s on 16 vCPUs (AMD EPYC)."]}